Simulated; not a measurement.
{"formula": "Sc3NiIr2", "space_group": "Cmmm", "property": "relaxed structure and formation energy", "method": {"name": "r²SCAN", "program": "our DFT code", "known_error": "On alloys and other crystals with few anions or none in our tests, it missed measured formation enthalpies by 0.05 eV per atom and volumes by 1.5% on average. Its competing phases and elements may have used any of our builds. Put on one zero, their energies agreed within 0.13 meV per atom in nine of ten, but about one magnetic run in fifty ended in another state."}, "notes": ["A learned potential took the relaxation's first steps, and DFT finished it. No distortion of lower symmetry was looked for, except any that an order of spins or orbitals brings, so the crystal may be unstable against one.", "The values with spin–orbit coupling rest on a further run, with no atom moved. All the others leave it out. In our tests on six compounds, our DFT code and VASP differed by 0.01 eV per atom on average in the coupling's effect on the formation energy.", "The hull is built from a list of measured and predicted phases of these elements, in the same method. Most of those were relaxed by a learned potential and then loosely by DFT, which in a few left the potential's cell as it was.", "In our tests the cohesive energies of 22 transition metals missed by 0.4 eV per atom on average, and a compound carries its elements' errors in proportion.", "The states at the Fermi level are averaged over about 0.1 eV.", "A label such as Sc1 counts that element's sites, in the structure's order.", "The formation energy is relative to hcp Sc (ferromagnetic in r²SCAN, unlike the real metal; the moments lower that metal by about 40 meV per Sc atom), ferromagnetic fcc Ni and fcc Ir."], "values": {"formation_energy_eV_per_atom": -0.909, "energy_above_hull_meV_per_atom": 16, "cohesive_energy_eV_per_atom": 6.07, "band_gap_eV": 0.0, "states_at_fermi_level_per_eV_per_atom": 0.42, "unenhanced_sommerfeld_coefficient_mJ_per_K2_per_mol_of_atoms": 1.0, "density_g_per_cm3": 9.8, "volume_Å3_per_atom": 16.32, "magnetic_order": "none", "formation_energy_with_spin_orbit_eV_per_atom": -0.895, "band_gap_with_spin_orbit_eV": 0.0, "states_at_fermi_level_with_spin_orbit_per_eV_per_atom": 0.45, "dimensions_of_bonding": 3, "is_polar": false, "nearest_neighbours_Å": {"Sc–Ni": 2.75, "Sc–Ir": 2.76}, "neighbours": {"Sc1": "4 Ir at 2.76 Å, 4 Ni at 2.77 Å and 6 Sc (2 at 3.16 and 4 at 3.20 Å)", "Sc2": "2 Ni at 2.75 Å, 6 Ir (4 at 2.77 and 2 at 2.79 Å) and 6 Sc (2 at 3.16, 2 at 3.20 and 2 at 3.24 Å)", "Ni": "8 Sc (4 at 2.75 and 4 at 2.77 Å), 2 Ni at 3.16 Å and 4 Ir at 3.21 Å", "Ir": "8 Sc (2 at 2.76, 4 at 2.77 and 2 at 2.79 Å), 4 Ir (2 at 3.16 and 2 at 3.23 Å) and 2 Ni at 3.21 Å"}, "lowest_mixture_of_other_formulas": [{"formula": "Sc2NiIr", "space_group": "Fm-3m", "share_of_atoms": 0.667, "formation_energy_eV_per_atom": -0.826, "structure_is_from": "the Materials Project"}, {"formula": "ScIr", "space_group": "Pm-3m", "share_of_atoms": 0.333, "formation_energy_eV_per_atom": -1.122, "structure_is_from": "the Materials Project"}], "energy_above_that_mixture_meV_per_atom": 16}, "structure": {"cell": {"a": 4.549, "b": 13.641, "c": 3.157}, "sites": [["Sc", "2a", 0, 0, 0], ["Sc", "4i", 0, 0.3347, 0], ["Ni", "2c", 0.5, 0, 0.5], ["Ir", "4j", 0, 0.1659, 0.5]], "relaxed_in": "r²SCAN", "before_relaxation": {"source": "a calculated one from the Alexandria database", "space_group": "Cmmm", "cell": {"a": 4.601, "b": 13.793, "c": 3.148}, "sites": [["Sc", "2a", 0, 0, 0], ["Sc", "4i", 0, 0.3347, 0], ["Ni", "2c", 0.5, 0, 0.5], ["Ir", "4j", 0, 0.166, 0.5]]}}, "notes_on_the_results": {"notes": ["Another structure of this formula, one built by analogy with a form of Sc₃NiPt₂, in space group P-3m1, lies 15 meV per atom below the crystal. That structure has a formation energy of −0.923 eV per atom and 16.3 Å³ per atom, and is listed with 12 atoms in its primitive cell. On its own mesh of k-points, that structure's gap is zero in r²SCAN.", "The relaxed crystal is itself among the listed phases, one from Alexandria.", "No lower state came from starting with parallel or opposed spins."]}, "run_times": {"relaxation_and_ground_state": ["The learned potential PET-OMat, first guess at the structure, which DFT may not use (6 atoms): 11 s on 4 vCPUs (Intel Xeon).", "Our DFT code, r²SCAN single point, 12 runs: from 4 s (6 atoms, 336 k-points, light settings) to 56 s (12 atoms, 192 k-points, spin-polarised, light settings) on 4 vCPUs, summing to 3.9 min.", "Our DFT code, r²SCAN relaxation, 2 runs (6 atoms, 4 steps): 14 s (384 k-points) and 76 s (864 k-points) on 4 vCPUs (Intel Xeon).", "Our DFT code, r²SCAN single point with band energies (6 atoms, 432 k-points, bands at 359 k-points): 17 s on 4 vCPUs (Intel Xeon 6975P-C).", "Our DFT code, r²SCAN single point with density of states (6 atoms, 243 k-points, 1,944-point k-mesh for the density of states): 5 s on 4 vCPUs (AMD EPYC 9R05).", "Our DFT code, r²SCAN+SOC single point with density of states (6 atoms, 243 k-points, 1,944-point k-mesh for the density of states): 27 s on 4 vCPUs (AMD EPYC 9R05).", "Together these used 26 vCPU-minutes."]}}